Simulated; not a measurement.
{"formula": "C26H18Cl6FeN10S2", "space_group": "P-1", "property": "Bader charges", "method": {"name": "r²SCAN+rVV10, with Bader's analysis of the density", "program": "our DFT code", "known_error": "In our tests on over 100 crystals, our DFT code's and VASP's mean charges of an element differed by 0.01 e in the median, and by about 0.3 e at most, in perchlorates, where our DFT code's match a calculation with all the electrons."}, "notes": ["Sites are numbered by element in the order of the structure's list, and are given only where an element's atoms differ by 0.05 e or more.", "A Bader charge is not an oxidation state: in a salt it's usually smaller, and in an alloy it also counts how the atoms share the space.", "Our own script averages the atoms' charges, and gives any maximum of the density on a bond between two like atoms of a non-metal or metalloid to those atoms."], "caution": "The crystal's structure or ground state is in some doubt; see the notes after the results.", "values": {"mean_charges_e": {"Fe": 1.36, "C": 0.24, "N": -0.88, "H": 0.11, "S": 0.16, "Cl": -0.18}, "charges_of_unlike_sites_e": {"C1": 0.5, "C2": 0.51, "C3": -0.01, "C4": 0.0, "C5": 0.35, "C6": 0.04, "C7": 0.51, "C8": 0.02, "C9": 0.48, "C10": -0.02, "C11": -0.02, "C12": 0.38, "C13": 0.36, "N1": -1.41, "N2": -1.27, "N3": -0.69, "N4": -0.09, "N5": -0.93, "H1": 0.13, "H2": 0.1, "H3": 0.09, "H4": 0.11, "H5": 0.15, "H6": 0.11, "H7": 0.09, "H8": 0.07, "H9": 0.13}, "mean_basin_volumes_Å3": {"Fe": 8.1, "C": 9.9, "N": 12.5, "H": 5.9, "S": 32.1, "Cl": 28.9}}, "structure": {"cell": {"a": 8.327, "b": 8.174, "c": 11.272, "alpha": 87.06, "beta": 83.21, "gamma": 75.42}, "sites": [["Fe", "1a", 0, 0, 0], ["C", "2i", 0.0945, 0.2549, 0.8112], ["C", "2i", 0.0857, 0.1555, 0.213], ["C", "2i", 0.1881, 0.1705, 0.2983], ["C", "2i", 0.2483, 0.4511, 0.0851], ["C", "2i", 0.2927, 0.7629, 0.5514], ["C", "2i", 0.3089, 0.5143, 0.1805], ["C", "2i", 0.2957, 0.9511, 0.1152], ["C", "2i", 0.3521, 0.3315, 0.0117], ["C", "2i", 0.3369, 0.8427, 0.0145], ["C", "2i", 0.3495, 0.0691, 0.2917], ["C", "2i", 0.4047, 0.9579, 0.1984], ["C", "2i", 0.4709, 0.4552, 0.2029], ["C", "2i", 0.481, 0.7284, 0.9655], ["N", "2i", 0.0609, 0.1673, 0.8913], ["N", "2i", 0.1361, 0.0475, 0.123], ["N", "2i", 0.2131, 0.8425, 0.947], ["N", "2i", 0.2653, 0.7365, 0.8587], ["N", "2i", 0.4281, 0.6662, 0.8696], ["H", "2i", -0.0403, 0.2334, 0.2156], ["H", "2i", 0.1186, 0.4989, 0.0702], ["H", "2i", 0.1401, 0.2613, 0.3685], ["H", "2i", 0.2271, 0.6101, 0.2373], ["H", "2i", 0.292, 0.6838, 0.6318], ["H", "2i", 0.3067, 0.283, 0.9383], ["H", "2i", 0.4313, 0.0757, 0.3581], ["H", "2i", 0.47, 0.1234, 0.809], ["H", "2i", 0.528, 0.4997, 0.2721], ["S", "2i", 0.1381, 0.3805, 0.7022], ["Cl", "2i", 0.1512, 0.7141, 0.4614], ["Cl", "2i", 0.2306, 0.9761, 0.5951], ["Cl", "2i", 0.4991, 0.7169, 0.4759]], "relaxed_in": "r²SCAN+rVV10", "starting_structure": "a measured one from the Crystallography Open Database"}, "ground_state": {"method": "r²SCAN+rVV10", "program": "our DFT code", "energy_above_hull_meV_per_atom": 353, "magnetic_order": "none"}, "notes_on_the_results": {"notes": ["The remaining notes are on the crystal's structure and ground state.", "The crystal's relaxation moved far from the starting structure.", "Its volume ends 10% smaller than in the measured structure from which it began. The calculation leaves out thermal and zero-point expansion.", "An atom of Fe has a shortest bond of 1.91 Å, against 2.11 in the starting structure. So it may have ended in a lower spin state than the real crystal's, and then the structure, moments and gap aren't the real one's.", "In our tests on crystals of molecules, so narrow a gap in r²SCAN+rVV10 was typically 40 to 50% narrower than HSE06's."]}, "run_times": {"this_property": ["Our DFT code, r²SCAN+rVV10 single point with Bader charges (63 atoms, 60 k-points): 71 s on 16 vCPUs (Intel Xeon)."]}}